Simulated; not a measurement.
{"material": "VNi₃ on H-terminated diamond(001)", "family": "contacts to diamond", "design": {"semiconductor": "diamond", "face": "(001)", "contact": "VNi3", "termination": "H"}, "name": "VNi₃ on H-terminated diamond(001)", "semiconductor": "diamond", "semiconductor_face": "(001)", "contact": "VNi3", "contact_structure": "relaxed from COD 1537762", "contact_space_group": "I4/mmm", "spin": "none, so any magnetic order is left out", "terminating_element": "H", "segregated_element": null, "method": "Periodic cells of alternating semiconductor and contact, each with two interfaces and its own orientation of the contact, which takes the strain. The learned potential PET-MAD chose each cell's endings and arrangement. Our DFT code then relaxed all but the semiconductor's middle in r²SCAN (PAW, 480 eV). A barrier joins r²SCAN's Fermi level to the bulk's HSE06 band edges through the electrostatic potential in that middle, with spin–orbit coupling in the valence edge. It and the interface energy are means of the cell's two interfaces. The interface energy is against the bulk semiconductor and the strained contact, whose strain energy is the learned potential's, at the chemical potentials given, which are in the middle of any range that is left free, and against the pure element for any added atoms. That with no reservoir has each cell at the potentials that favour it least, of those that the two crystals allow. A relaxation has settled once its forces are under 0.12 eV/Å and the next step promises under 0.03 eV, or once they are under 0.35 eV/Å and two steps have gained under 0.03 eV.", "check_against_measurements": {"summary": "This method failed its comparison with measurements on such contacts. Against published hole barriers of 38 contacts on bare or terminated diamond, it was 0.62 eV off (root mean square), and 0.31 eV too high on average. The difference between two contacts or terminations was 0.66 eV off, which ties with the 0.67 eV of predicting none. Compounds and interface energies are unchecked. That comparison came before terminated faces were made to keep their order, and a rerun of most of those cases was no better. The calculated gap is 5.30 eV, against a measured 5.47 (as quoted by Baumann and Nemanich, Journal of Applied Physics 83, 2072, 1998). So these values are this method's, and aren't known to be a real contact's.", "properties": {}}, "notes": ["with one cell, the barrier is that of the arrangement found, and another search could give a different one", "every interface is clean and at 0 K; the search lets the outer 3 to 4 Å of each crystal mix, which for a reactive metal can take up most or all of the contact, as that may be only 11 Å thick", "the search is short and can miss the lowest arrangement, and the barriers have no image lowering or band bending", "the k-mesh is shifted to leave out the zone's centre, so states at a band's very edge aren't sampled; a negative barrier means that the Fermi level lies in the band, and its size is rough", "VASP supplied the band edges' small steps from the k-mesh to the true extrema, and the spin–orbit shift", "each face has one terminating atom for each of its outer atoms, and the search favoured arrangements that keep that layer on it under the contact"], "electron_barrier_eV": 4.4, "hole_barrier_eV": 0.89, "hse06_band_gap_eV": 5.3, "interface_energy_J_per_m2": 2.45, "interface_energy_with_no_reservoir_J_per_m2": 2.64, "values_are": "means over the cells", "cells_without_a_result": 0, "barrier_standard_error_eV": 0.14, "barrier_standard_error_is": "from the 0.14 eV by which such a contact's cells usually scatter", "chemical_potentials_against_the_elements_eV": {"C": 0.0, "V": -0.45, "Ni": -0.15}, "cells": [{"contact_face": "(001)", "contact_strains_percent": [2.0, 2.0], "area_angstrom2": 25.4, "formula": "C88H8Ni28V8", "electron_barrier_eV": 4.4, "hole_barrier_eV": 0.89, "interface_energy_J_per_m2": 2.45, "k_mesh": [6, 6, 1], "largest_force_eV_per_angstrom": 0.282, "relaxation_settled": true, "thickest_mixed_layer_angstrom": 0.0, "contact_atoms": 36, "contact_atoms_over_3.6_angstrom_from_the_semiconductors": 28, "structure_from_the_learned_potential": {"lattice_angstrom": [[5.035, 0.0, 0.0], [0.0, 5.035, 0.0], [-1.255, 2.505, 38.941]], "species": ["Ni", "Ni", "V", "V", "Ni", "Ni", "Ni", "Ni", "H", "H", "H", "H", "C", "C", "C", "C", "C", "C", "C", "C", "C", "C", "C", "C", "C", "C", "C", "C", "C", "C", "C", "C", "C", "C", "C", "C", "C", "C", "C", "C", "C", "C", "C", "C", "C", "C", "C", "C", "C", "C", "C", "C", "C", "C", "C", "C", "C", "C", "C", "C", "C", "C", "C", "C", "C", "C", "C", "C", "C", "C", "C", "C", "C", "C", "C", "C", "C", "C", "C", "C", "C", "C", "C", "C", "C", "C", "C", "C", "C", "C", "C", "C", "C", "C", "C", "C", "C", "C", "C", "C", "H", "H", "H", "H", "Ni", "Ni", "Ni", "Ni", "V", "V", "Ni", "Ni", "Ni", "Ni", "Ni", "Ni", "V", "V", "Ni", "Ni", "Ni", "Ni", "Ni", "Ni", "V", "V", "Ni", "Ni", "Ni", "Ni", "Ni", "Ni"], "cartesian_positions_angstrom": [[3.763, 5.036, -14.65], [1.246, 2.518, -14.649], [1.245, 5.036, -14.649], [3.762, 2.518, -14.648], [2.502, 3.78, -13.04], [5.024, 3.78, -13.041], [5.024, 1.255, -13.041], [2.501, 1.255, -13.042], [2.515, 3.761, -10.728], [0.008, 3.747, -10.739], [2.534, 1.282, -10.731], [0.005, 1.283, -10.735], [2.523, 3.325, -9.712], [0.003, 3.326, -9.718], [2.529, 1.715, -9.715], [0.003, 1.715, -9.718], [3.782, 1.357, -8.905], [3.781, 3.688, -8.904], [1.26, 3.685, -8.911], [1.265, 1.356, -8.912], [3.78, 5.041, -8.089], [1.265, 5.037, -8.099], [3.779, 2.523, -7.914], [1.26, 2.52, -7.92], [2.519, 5.037, -7.166], [0.009, 5.038, -7.167], [2.517, 2.518, -7.068], [5.039, 2.518, -7.068], [5.037, 1.248, -6.224], [2.521, 1.246, -6.224], [5.039, 3.79, -6.227], [2.521, 3.791, -6.226], [1.261, 1.246, -5.335], [3.78, 1.243, -5.334], [1.263, 3.79, -5.337], [3.779, 3.792, -5.336], [1.259, 2.519, -4.452], [3.775, 2.518, -4.452], [1.258, 0.0, -4.444], [3.778, 5.035, -4.44], [2.518, 2.518, -3.561], [2.518, 0.0, -3.561], [0.0, 2.518, -3.561], [0.0, 0.0, -3.561], [2.518, 3.777, -2.67], [2.518, 1.259, -2.67], [0.0, 3.777, -2.67], [0.0, 1.259, -2.67], [3.777, 1.259, -1.78], [3.777, 3.777, -1.78], [1.259, 1.259, -1.78], [1.259, 3.777, -1.78], [3.777, 2.518, -0.89], [3.777, 5.036, -0.89], [1.259, 2.518, -0.89], [1.259, 5.036, -0.89], [0.0, 0.0, 0.0], [0.0, 2.518, 0.0], [2.518, 0.0, 0.0], [2.518, 2.518, 0.0], [0.0, 1.259, 0.89], [0.0, 3.777, 0.89], [2.518, 1.259, 0.89], [2.518, 3.777, 0.89], [1.259, 3.777, 1.78], [1.259, 1.259, 1.78], [3.777, 3.777, 1.78], [3.777, 1.259, 1.78], [1.259, 0.0, 2.67], [1.259, 2.518, 2.67], [3.777, 0.0, 2.67], [3.777, 2.518, 2.67], [2.518, 2.518, 3.561], [2.518, 0.0, 3.561], [5.036, 2.518, 3.561], [5.036, 0.0, 3.561], [5.042, 3.794, 4.452], [2.521, 1.24, 4.45], [2.524, 3.79, 4.452], [-0.001, 1.248, 4.45], [1.258, 1.242, 5.336], [3.782, 3.787, 5.336], [1.266, 3.79, 5.34], [3.779, 1.244, 5.338], [1.26, 2.515, 6.177], [3.782, 2.516, 6.178], [3.78, 5.032, 6.279], [1.264, -0.002, 6.283], [0.003, 2.519, 7.03], [2.521, 2.512, 7.027], [0.005, -0.001, 7.21], [2.519, -0.008, 7.207], [0.005, 1.354, 8.014], [2.525, 3.679, 8.012], [2.524, 1.346, 8.012], [0.005, 3.68, 8.018], [1.267, 3.318, 8.825], [1.266, 1.704, 8.823], [3.779, 1.711, 8.822], [3.781, 3.323, 8.828], [1.266, 1.285, 9.844], [3.776, 1.279, 9.838], [1.259, 3.743, 9.845], [3.782, 3.745, 9.85], [1.248, 1.246, 12.168], [1.248, 3.77, 12.168], [3.77, 1.245, 12.168], [3.77, 3.771, 12.168], [2.507, 2.508, 13.774], [5.025, 5.026, 13.775], [5.025, 2.508, 13.776], [2.508, 5.026, 13.777], [3.766, 1.248, 15.55], [1.248, 3.765, 15.551], [1.249, 1.248, 15.551], [3.766, 3.765, 15.551], [2.507, 5.025, 17.281], [5.024, 2.507, 17.281], [2.508, 2.508, 17.293], [5.026, 5.026, 17.292], [3.766, 3.765, 19.034], [1.248, 1.247, 19.034], [1.248, 3.765, 19.034], [3.766, 1.247, 19.034], [2.507, 2.507, 20.786], [5.024, 5.024, 20.786], [2.508, 5.025, 20.775], [5.025, 2.507, 20.776], [3.765, 1.246, 22.517], [1.248, 3.765, 22.517], [1.248, 1.246, 22.518], [3.766, 3.764, 22.518]]}, "structure_relaxed_in_r2scan": {"lattice_angstrom": [[5.035, 0.0, 0.0], [0.0, 5.035, 0.0], [-1.256, 2.505, 38.876]], "species": ["Ni", "Ni", "V", "V", "Ni", "Ni", "Ni", "Ni", "H", "H", "H", "H", "C", "C", "C", "C", "C", "C", "C", "C", "C", "C", "C", "C", "C", "C", "C", "C", "C", "C", "C", "C", "C", "C", "C", "C", "C", "C", "C", "C", "C", "C", "C", "C", "C", "C", "C", "C", "C", "C", "C", "C", "C", "C", "C", "C", "C", "C", "C", "C", "C", "C", "C", "C", "C", "C", "C", "C", "C", "C", "C", "C", "C", "C", "C", "C", "C", "C", "C", "C", "C", "C", "C", "C", "C", "C", "C", "C", "C", "C", "C", "C", "C", "C", "C", "C", "C", "C", "C", "C", "H", "H", "H", "H", "Ni", "Ni", "Ni", "Ni", "V", "V", "Ni", "Ni", "Ni", "Ni", "Ni", "Ni", "V", "V", "Ni", "Ni", "Ni", "Ni", "Ni", "Ni", "V", "V", "Ni", "Ni", "Ni", "Ni", "Ni", "Ni"], "cartesian_positions_angstrom": [[3.764, 5.037, -14.62], [1.246, 2.519, -14.619], [1.246, 5.037, -14.654], [3.764, 2.519, -14.656], [2.504, 3.78, -13.024], [5.023, 3.78, -13.025], [5.023, 1.258, -13.024], [2.504, 1.258, -13.025], [2.517, 3.752, -10.731], [0.005, 3.744, -10.737], [2.526, 1.284, -10.733], [-0.002, 1.282, -10.735], [2.52, 3.322, -9.712], [0.002, 3.322, -9.715], [2.52, 1.708, -9.712], [-0.002, 1.709, -9.715], [3.777, 1.347, -8.908], [3.779, 3.682, -8.908], [1.26, 3.682, -8.912], [1.259, 1.345, -8.914], [3.772, 5.032, -8.101], [1.26, 5.032, -8.106], [3.774, 2.514, -7.916], [1.259, 2.514, -7.921], [2.514, 5.033, -7.175], [-0.0, 5.034, -7.181], [2.514, 2.517, -7.066], [5.037, 2.516, -7.071], [5.031, 1.242, -6.235], [2.516, 1.242, -6.23], [5.032, 3.791, -6.233], [2.515, 3.791, -6.227], [1.254, 1.249, -5.342], [3.776, 1.246, -5.339], [1.254, 3.788, -5.338], [3.775, 3.79, -5.336], [1.259, 2.518, -4.452], [3.776, 2.517, -4.452], [1.259, 0.002, -4.448], [3.776, 5.038, -4.445], [2.518, 2.518, -3.561], [2.518, 0.0, -3.561], [0.0, 2.518, -3.561], [0.0, 0.0, -3.561], [2.518, 3.777, -2.67], [2.518, 1.259, -2.67], [0.0, 3.777, -2.67], [0.0, 1.259, -2.67], [3.777, 1.259, -1.78], [3.777, 3.777, -1.78], [1.259, 1.259, -1.78], [1.259, 3.777, -1.78], [3.777, 2.518, -0.89], [3.777, 5.036, -0.89], [1.259, 2.518, -0.89], [1.259, 5.036, -0.89], [0.0, 0.0, 0.0], [0.0, 2.518, 0.0], [2.518, 0.0, 0.0], [2.518, 2.518, 0.0], [0.0, 1.259, 0.89], [0.0, 3.777, 0.89], [2.518, 1.259, 0.89], [2.518, 3.777, 0.89], [1.259, 3.777, 1.78], [1.259, 1.259, 1.78], [3.777, 3.777, 1.78], [3.777, 1.259, 1.78], [1.259, 0.0, 2.67], [1.259, 2.518, 2.67], [3.777, 0.0, 2.67], [3.777, 2.518, 2.67], [2.518, 2.518, 3.561], [2.518, 0.0, 3.561], [5.036, 2.518, 3.561], [5.036, 0.0, 3.561], [5.031, 3.79, 4.452], [2.516, 1.243, 4.451], [2.515, 3.789, 4.451], [-0.003, 1.247, 4.451], [1.256, 1.244, 5.341], [3.773, 3.789, 5.341], [1.255, 3.792, 5.34], [3.775, 1.244, 5.341], [1.258, 2.519, 6.178], [3.776, 2.517, 6.178], [3.774, 5.034, 6.283], [1.26, -0.001, 6.285], [-0.001, 2.52, 7.031], [2.517, 2.516, 7.03], [0.0, 0.006, 7.204], [2.516, -0.002, 7.209], [0.002, 1.351, 8.02], [2.522, 3.689, 8.017], [2.522, 1.343, 8.018], [0.001, 3.693, 8.016], [1.261, 3.331, 8.821], [1.264, 1.713, 8.82], [3.776, 1.708, 8.825], [3.78, 3.323, 8.822], [1.264, 1.285, 9.838], [3.775, 1.271, 9.839], [1.262, 3.765, 9.837], [3.78, 3.753, 9.839], [1.249, 1.247, 12.134], [1.249, 3.768, 12.134], [3.767, 1.246, 12.134], [3.767, 3.768, 12.134], [2.508, 2.507, 13.766], [5.026, 5.025, 13.765], [5.026, 2.507, 13.729], [2.508, 5.025, 13.73], [3.766, 1.248, 15.521], [1.249, 3.766, 15.522], [1.249, 1.248, 15.522], [3.766, 3.766, 15.522], [2.508, 5.024, 17.251], [5.025, 2.507, 17.25], [2.508, 2.507, 17.251], [5.025, 5.024, 17.25], [3.767, 3.766, 18.994], [1.249, 1.248, 18.994], [1.249, 3.766, 18.994], [3.767, 1.248, 18.994], [2.508, 2.507, 20.737], [5.025, 5.024, 20.738], [2.508, 5.024, 20.737], [5.025, 2.507, 20.738], [3.766, 1.248, 22.466], [1.249, 3.766, 22.466], [1.249, 1.248, 22.466], [3.766, 3.766, 22.466]]}}], "notes_on_the_results": {"notes": ["the search could add or remove atoms at the chemical potentials given, as if from a reservoir, and the interface energy includes what that gained; had the two crystals been their only source, with pure elements left over, the same cells would give 2.64 J/m², or less if those elements reacted in turn"]}, "run_times": ["structure search with the learned potential PET-MAD, 2 runs (132 to 188 atoms): 1,693 to 1,779 s each on 16 vCPUs (AMD EPYC).", "r²SCAN relaxation in our DFT code (132 atoms): 337 s on 16 vCPUs (AMD EPYC).", "r²SCAN single point in our DFT code (132 atoms): 502 s on 16 vCPUs (AMD EPYC)."]}